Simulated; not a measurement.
{"formula": "Sc2ZrN3", "space_group": "Immm", "property": "optical response and colour of a metal", "method": {"name": "r²SCAN", "program": "dft", "known_error": "In our tests on 21 metals, its reflectance near 633 nm missed the measured one by 4 percentage points in the median, but by 19 to 28 in copper, TiN and AuAl₂, and in an earlier test by 38 in VN."}, "notes": ["The spectrum is that of independent particles, without local fields or spin–orbit coupling. The free electrons' damping isn't calculated, but taken as 0.1 eV. The transitions between bands are smeared by 0.1 eV, and their lifetimes, which would smooth peaks and dips, are left out.", "A reflectance is a flat surface's at normal incidence, and the colour is that of its mirror reflection in daylight. They and ε are means over polarisations. The film is free-standing and has that mean ε, and the sunlight is AM1.5G. The sphere is far smaller than the wavelength, and a value for a range is a mean over photon energy. The dip is the lowest clear local minimum from 390 to 750 nm, and its place is only rough.", "The lowest plasmon is taken as the first energy at which ε₁ rises through zero with an ε₂ under 2, or under 5 if that zero is sharp. The strongest peak of energy loss can lie far higher."], "structure": {"cell": {"a": 3.202, "b": 4.521, "c": 9.598}, "sites": [["Sc", "4i", 0, 0, 0.3322], ["Zr", "2a", 0, 0, 0], ["N", "2d", 0.5, 0, 0.5], ["N", "4j", 0.5, 0, 0.1659]], "relaxed_in": "r²SCAN", "starting_structure": "a calculated one from the Alexandria database"}, "values": {"unscreened_plasma_energy_of_free_electrons_eV": 5.62, "least_unscreened_plasma_energy_over_polarisations_eV": 5.47, "polarisation_of_plasmon_and_onset": "none, as they are those of the mean ε", "lowest_plasmon_eV": 2.04, "interband_onset_eV": null, "width_of_clear_window_above_plasmon_eV": 0.62, "reflectance_percent": {"450 nm": 20, "550 nm": 3, "633 nm": 51, "650 nm": 63}, "permittivity_at_633_nm": {"ε1": -0.77, "ε2": 0.64}, "dip_in_reflectance": {"wavelength_nm": 570, "reflectance_percent": 1}, "interband_ε2": {"0.5 eV": 1.2, "0.75 eV": 0.93, "1 eV": 0.99, "1.25 eV": 0.69, "1.5 eV": 0.47, "2 eV": 0.21, "3 eV": 3.0, "5 eV": 6.1}, "plasmonic_quality_−ε1/ε2_at_633_nm": 1.2, "colour_CIELAB": {"L*": 37, "a*": 54, "b*": -21, "C*": 58}, "sunlight_absorbed_by_an_opaque_piece_percent": 41, "daylight_through_a_10_nm_film_percent": 94, "width_of_hyperbolic_range_eV": 0.0, "absorption_of_a_small_sphere_in_water_um2_per_um3": {"400 to 700 nm": 13, "700 to 1350 nm": 32}, "mean_interband_ε2_from_800_to_2500_nm": 0.8}, "ground_state": {"method": "r²SCAN", "program": "dft", "energy_above_hull_meV_per_atom": 0, "magnetic_order": "none"}, "notes_on_the_results": {"notes": ["The free electrons' plasma energy is 5.62 eV (5.7 along a, 5.7 along b and 5.5 along c). With the transitions between bands, the lowest plasmon lies at 2.04 eV, where the mean ε₁ rises through zero and ε₂, with the free electrons' part, is 0.57. By axis, the lowest plasmons are: 2.05 eV along a, 2.02 eV along b and 2.04 eV along c.", "Up to 8 eV, the mean ε₂ of the transitions between bands has a local peak of 9.0 at 7.6 eV. It is already over 1 at 0.3 eV, the lowest energy that is looked at, so no onset is given. But it falls under 1 higher up. Counting only energies below 5 eV, it stays there longest from 0.99 eV, and that stretch ends at 2.66 eV. It stays under 1 from the plasmon up to 2.66 eV, which is a clear window of 0.62 eV.", "At 633 nm, by axis, ε is −0.94 + 0.46i along a, −0.62 + 0.52i along b and −0.75 + 0.94i along c. Depending on the polarisation, it reflects 63% along a, 49% along b and 39% along c, a contrast of 24 points.", "Between 0.5 and 5 eV, a small sphere of it in water absorbs with its most prominent peak at 1.73 eV, where its cross-section for each volume is 207 μm² per μm³ and ε is −3.7 + 0.65i for the polarisation that absorbs most. The sphere's plasmon needs ε₁ near −3.5 and a small ε₂."]}, "run_times": {"this_property": ["r²SCAN single point with independent-particle optics (6 atoms, 1,024 k-points, 39 empty bands): 8.8 min on 4 vCPUs (AMD EPYC)."]}}